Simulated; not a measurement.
{"formula": "Ru2Be3", "space_group": "P4/mbm", "property": "orbital make-up of the electronic states", "method": {"name": "r²SCAN, with Löwdin's projections of the states", "program": "our DFT code", "known_error": "In our tests on 61 crystals, our DFT code and VASP agreed within 0.05 eV on a centre and 1 point on a share nine times in ten, but another choice of orbitals often changes a share by 10 to 60% of itself, and typically moves a centre by 0.1 eV, or by 0.3 for an early metal's d and 0.7 for a metal's p."}, "notes": ["Our DFT code projects the states on free atoms' orbitals, made orthogonal by Löwdin's method, and our own script averages over energy, so counts and shares are approximate.", "A shell's centre is the mean energy of the middle 80% of its filled states, over all its element's atoms, and its marks are the means around their 10% and 90% points. Its count includes its share of the bonds, so a formally empty shell has one too.", "Energies are from the Fermi level, and states are counted down to −12 eV. A shell may have gaps between its marks, so its centre is a mean and needn't be a level. Weight in a distant band can pull a mark far out, and the centre too.", "Densities of states are of both spins, and are converged to about 5%, except beside narrow peaks and in dips. Those at the Fermi level are averaged over about 0.1 eV, so beside a steep edge they take in its tail.", "The rest of the states lies in shells that aren't named, such as most elements' outer s, or in no orbital, as between the atoms. Most metals' empty p shells aren't projected on, so their neighbours' counts and shares take in part of that weight."], "structure": {"cell": {"a": 5.67, "c": 3.089}, "sites": [["Ru", "4g", 0.1761, 0.6761, 0], ["Be", "2b", 0, 0, 0.5], ["Be", "4h", 0.3743, 0.8743, 0.5]], "relaxed_in": "r²SCAN", "starting_structure": "a calculated one from the Alexandria database"}, "values": {"filled_shells": {"Ru 4d": {"electrons_per_atom": 7.2, "centre_eV": -3.08, "lower_mark_eV": -5.6, "upper_mark_eV": -1.1}}, "states_at_the_fermi_level_per_eV_per_atom": 0.074, "mean_states_per_eV_per_atom_in_ranges_from_the_fermi_level": {"−1.5 to 0 eV": 0.43, "−0.3 to 0 eV": 0.065, "0 to 0.3 eV": 0.25, "0 to 1.5 eV": 0.36}, "shares_at_the_fermi_level_percent": {"Ru 4d": 69, "the rest": 31}, "states_at_the_fermi_level_per_eV_per_atom_of_its_element": {"Ru 4d": 0.13}}, "ground_state": {"method": "r²SCAN", "program": "our DFT code", "energy_above_hull_meV_per_atom": 0, "magnetic_order": "none"}, "notes_on_the_results": {"notes": ["Within 1.5 eV of the Fermi level the density of states, per eV and atom and averaged over about 0.1 eV, is highest (0.84) at the lower end of that range. Within 1.5 eV of the Fermi level it is lowest (0.046) at −0.05 eV."]}, "run_times": {"this_property": ["Our DFT code, r²SCAN single point with density of states (10 atoms, 432 k-points, 3,024-point k-mesh for the density of states): 15 s on 16 vCPUs (Intel Xeon)."]}}